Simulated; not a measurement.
{"formula": "Li3AlF6", "space_group": "Pna2_1", "property": "point defect", "of": {"defect": "interstitial H"}, "method": {"name": "r²SCAN supercell at one k-point, searched from several starting structures in PBEsol, corrected for its size, and set against HSE06's band edges", "program": "VASP 6.6.1, with our DFT code for the band edges and the permittivity, and pydefect 0.10.1 for the correction", "known_error": "Hydrogen's levels were 0.07 eV from measured ones on average in eight semiconductors, though in wide gaps it came out deep where a shallow state is also seen; formation energies were 0.5 eV off for Schottky and Frenkel pairs, nearly all in halides, and a like calculation of neutral oxygen vacancies was 0.8 eV off."}, "notes": ["Charges from +1 to −1 were calculated, in a supercell of 80 atoms whose images lie 9.5 Å apart. There, at one mean-value k-point, away from Γ, VASP relaxed eleven defect structures with PBEsol, and then, with r²SCAN, the best at each charge that the defect held. A relaxation stops, often at its first step in the second functional, once it is predicted to gain under 4 meV more in the first or 8 meV in the second, and that gain is counted. One that runs out of steps may have up to 50 meV left. The size correction (after Kumagai and Oba) uses a static permittivity of 6.8 to 7.7 by axis.", "Only its likeliest places were calculated, so a lower one may have been missed. Only the nearest neighbours are listed, so longer bonds may be left out. HSE06 often makes so wide a gap too narrow, by a few tenths of an eV or, in the widest, by over 2 eV, so levels may lie further from one edge or both than is given, and one just inside the true gap may be missed. The edges' error also passes into the formation energies of charged states, and of those with a shallow or localised carrier.", "The remaining notes are on the crystal's structure and ground state.", "The gap of a halide in r²SCAN is typically 25 to 35% too narrow, by our tests."], "caution": "Some of these results are doubtful; see the notes after them.", "structure": {"cell": {"a": 9.433, "b": 8.188, "c": 4.853}, "sites": [["Li", "4a", 0.1041, 0.0474, 0], ["Li", "4a", 0.1253, 0.6452, 0.4892], ["Li", "4a", 0.1464, 0.4517, 0.994], ["Al", "4a", 0.1285, 0.2597, 0.496], ["F", "4a", 0.0127, 0.4101, 0.6645], ["F", "4a", 0.0241, 0.257, 0.1847], ["F", "4a", 0.0279, 0.0971, 0.6445], ["F", "4a", 0.2255, 0.4334, 0.356], ["F", "4a", 0.237, 0.2659, 0.8009], ["F", "4a", 0.2458, 0.1173, 0.3221]], "relaxed_in": "r²SCAN", "starting_structure": "a calculated one from the Materials Project"}, "values": {"host_band_gap_eV": 10.7, "stable_charges": [1, -1], "transition_levels": [{"charges": "+1/-1", "above_valence_band_eV": 6.72, "below_conduction_band_eV": 3.98}], "formation_energy_with_fermi_level_at_valence_band_top_eV": {"+1": -3.57, "0": 3.79, "-1": 9.87}, "formation_energy_with_fermi_level_in_mid_gap_eV": 1.78, "growth_for_these_energies": {"favours_the_defect": "most", "chemical_potentials_from_elements_at_0_K_eV": {"H": -0.71}, "in_equilibrium_with": ["H₂ gas at 1000 K and 1 bar"]}}, "ground_state": {"method": "r²SCAN", "program": "our DFT code", "energy_above_hull_meV_per_atom": 0, "magnetic_order": "none"}, "notes_on_the_results": {"notes": ["Aligned by the mean electrostatic potential, HSE06's valence-band top lies 1.13 eV below r²SCAN's, and its conduction-band bottom 0.28 eV above r²SCAN's, whose gap is 9.29 eV with the supercell's settings. Unless it is said below, a deep level stays put while those edges move, so its depth changes by that edge's shift.", "The level (+1/−1) takes more than one electron at once (negative U), and there the charge 0 lies 0.64 eV higher.", "At a charge of +1, it has 2 F at 1.14 to 1.18 Å. At a charge of −1, it has 1 Al at 1.62 Å and 2 Li at 1.87 Å, and one F atom has moved 1.8 Å away from it.", "H₂ is taken as no richer than at 1000 K and 1 bar, and all else is at 0 K. Steam and hydrogen's other gaseous compounds are counted only as solids at 0 K, so in a crystal that hydrogen reduces easily the true formation energy is higher. With the Fermi level less than 3.57 eV above the valence-band top, or less than 0.82 eV below the conduction-band bottom, its energy is below zero, so it would form until it had pushed the Fermi level back.", "Another form of this crystal is 2 meV per atom lower, so this one may be unstable to a distortion that this supercell can't hold."]}, "run_times": {"this_property": ["Our DFT code, r²SCAN single point (40 atoms, 45 k-points): 24 s on 4 vCPUs (Intel Xeon).", "Our DFT code, HSE06 single point (40 atoms, 16 k-points): 1.8 min on 16 vCPUs (AMD EPYC).", "Our DFT code, r²SCAN single point with band energies (40 atoms, 54 k-points, bands at 4 k-points): 10 s on 16 vCPUs (AMD EPYC).", "Our DFT code, r²SCAN DFPT Γ-point phonons, permittivity and Born charges with their ground state (40 atoms, 45 k-points, further k-points of its own for the field's response): 2.6 min on 16 vCPUs (AMD EPYC).", "pydefect, finite-size charge corrections, 11 runs: 2 to 4 s each on 4 vCPUs, summing to 26 s.", "Its runs, timed or not, include those on the perfect crystal, and any on an element, but not those behind its hull of competing phases."]}}